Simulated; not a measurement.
{"formula": "CaSO4", "space_group": "Cmcm", "property": "large polarons", "method": {"name": "r²SCAN, by Fröhlich's model and Feynman's solution of it, from the band masses, the Born charges and the vibrations at Γ", "program": "dft", "known_error": "In our tests on six simple semiconductors and halides, the electrons' coupling lay within 20% of the value that follows from measurements in five (listed by Devreese, arXiv:cond-mat/0004497) and was half of it in CuCl (whose measured phonon we took from memory), and holes, edges of d or f bands and compounds of Pb, Bi or Po weren't tested."}, "notes": ["Masses are in electron masses, at the polar phonons' energy from each band edge, and α is the Fröhlich coupling. The model leaves out short-range forces, which can trap a carrier whatever its α.", "Here k is in the reciprocal vectors of the cell that is given.", "The remaining notes are on the crystal's structure and ground state.", "The gap in r²SCAN is typically 20 to 30% too narrow, by our tests."], "values": {"electron_frohlich_coupling": 2.69, "electron_polaron_binding_meV": 168, "electron_polaron_mass_m_e": 0.91, "hole_frohlich_coupling": 7.86, "hole_polaron_binding_meV": null, "hole_polaron_mass_m_e": null, "mean_longitudinal_polar_phonon_meV": 60}, "structure": {"cell": {"a": 7.005, "b": 6.204, "c": 7.012}, "sites": [["Ca", "4c", 0, 0.1494, 0.25], ["S", "4c", 0, 0.6531, 0.25], ["O", "8f", 0, 0.2037, 0.5812], ["O", "8g", 0.1702, 0.5121, 0.25]], "relaxed_in": "r²SCAN", "starting_structure": "a measured one from the Crystallography Open Database"}, "ground_state": {"method": "r²SCAN", "program": "dft", "energy_above_hull_meV_per_atom": 0, "magnetic_order": "none"}, "notes_on_the_results": {"notes": ["ε∞ is 2.59 and ε₀ is 6.64, and 1/ε∞ − 1/ε₀, as a mean over directions, is 0.235. The longitudinal polar modes that screen most lie between 38 and 152 meV. One mean stands for them only roughly.", "Electrons, at Γ: the conductivity mass is 0.53, and α uses ⟨√m⟩² = 0.53. Summed over the polar modes, α is 2.69, and with a mean phonon of 60 meV the length √(ħ/2mω) is 11.0 Å. The polaron is bound by 168 meV, and its mass is 0.91.", "Holes, at the zone-boundary point k = (1, 0, 0): the conductivity mass is 3.8, and α uses ⟨√m⟩² = 4.6. Summed over the polar modes, α is 7.86, and with a mean phonon of 61 meV the length √(ħ/2mω) is 3.7 Å. The polaron is bound by 575 meV, and its mass is 560. With the band's anisotropy, the coupling is taken to add to the polaron's mass as α = 10.55 would in a round band. By direction and band, the masses run from about 1.6 to 16 or more, so one mass stands for them only roughly. The polaron's binding and mass count as no value, since so strongly coupled a carrier may well trap itself and hop, which a large polaron's model doesn't describe. Another valley, 0.08 eV further from the gap, is left out."]}, "run_times": {"this_property": ["r²SCAN DFPT Γ-point phonons, permittivity and Born charges with their ground state (12 atoms, 72 k-points): 75 s on 16 vCPUs (AMD EPYC).", "r²SCAN single point with band energies, 5 runs (12 atoms, 72 k-points): from 5 s (bands at 5 k-points) to 9 s (bands at 56 k-points) on 4 vCPUs, summing to 32 s.", "Together these used 22 vCPU-minutes."]}}